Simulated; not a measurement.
{"subject": "A step of wet etching: the Si–C bond of SiF₃–CH₂SiH₃, attacked in water by F⁻ with NH₄⁺, with 3 further water molecules", "context": "The cluster is a free molecule that stands for one site of SiC or SiCO, with no lattice to hold it. The etchant is met in ammonium fluoride. Clusters and etchants are crossed systematically, so this needn't be a workable etch, and one step's rate isn't a film's etch rate.", "cluster_smiles": "F[Si:1](F)(F)[CH2:2][SiH3]", "etchant_smiles": "[F-:3].[NH4+]", "numbered_atoms": "1 is the centre, 2 leaves it, and 3 or an atom like it attacks. Protons on N, O, S and halogens are free to move, so the names are of the starting forms.", "total_charge": 0, "method": {"search": "A learned potential (OrbMol-v2), with a correction for the solvent that we fitted to DFT, searched at random for the complexes, intermediates and saddles, with protons passing directly or by way of the other molecules. It kept only paths on which the named etchant breaks the named bond, though a water may bind the centre too, and which leave the cluster's other bonds whole. So an attack by another of the molecules, on another bond or on a capping group may be faster. Most of that search ran on a quicker network that we taught to copy the potential, which then refined the lowest. All structures are closed shells, so no path by way of radicals, or of the solid's own electrons and holes, was searched.", "structures_and_vibrations": "B3LYP-D4 in PySCF, in a C-PCM continuum of water with SMD's radii (but at least 2 Å for metals), then converged the lowest candidates, followed each saddle downhill to both its ends by relaxations in short steps, and gave the vibrations, by differences of its forces. Its basis is def2-SVP on H to F, and def2-TZVP on heavier atoms without the main groups' f functions, with diffuse functions on N, chalcogens and halogens. Every structure, vibration and energy here is from DFT or beyond. ", "energies": "Final energies are single points by PySCF, in the def2-TZVPD basis with density fitting, in SMD's continuum of water at 25 °C, with SMD18's radii for Br and I and at least 2 Å for each metal. Elements past Kr have def2's scalar-relativistic core potentials, and there is no other relativity, no spin–orbit coupling and no counterpoise correction. The second continuum is C-PCM, with 1.2 times the van der Waals radii (1.32 Å for H, and at least 2.4 Å for metals) and no surface tensions. The values in a vacuum are on the same structures. There most ions with two or more negative charges don't bind their last electrons, which only the basis holds in. CCSD(T) is a composite estimate of its basis limit in a vacuum, with ωB97M-V's solvation energy added: Hartree–Fock in quadruple zeta, MP2's correlation extrapolated from triple and quadruple zeta (both by PySCF), and Psi4's DLPNO-CCSD(T) less its local MP2 in triple zeta, with its normal cut-offs, but for a tight one on pairs and looser ones on triples. The bases are jun-cc-pV(n+d)Z for H, B to F and Al to Cl, cc-pwCVnZ for the d block, and aug-cc-pwCVnZ less its highest diffuse shell for the heavier p block, with core potentials from Cu on. The d block's outer cores and the heavier p block's d shells are correlated, and other cores are frozen. On 14 small reactions of ours, the local approximation was 0.014 eV (0.6% of their mean size) from canonical CCSD(T) on average, and at most 0.04 eV (3%), and bound every complex a little too weakly.", "charges_and_bond_orders": "Charges, Wiberg's bond orders (both in intrinsic atomic orbitals) and frontier levels are ωB97M-V's in SMD. Atoms are numbered by their lines in that point's own structure, and angles are in degrees.", "free_energies": "A free energy adds to each method's energy the zero-point and thermal terms of a rigid rotor and harmonic oscillator, with Grimme's free-rotor entropy for soft modes, at 1 mol/L. Each state is the lowest arrangement that was found for it, with no symmetry number or entropy of conformers, so values are for one bond. Changes of conformer and of hydrogen bonds, the moves of protons away from an intermediate's centre or within the reactants' and products' complexes, and a metal's uptake of water are all taken to be fast.", "barriers_and_rates": "The barrier is the largest rise in free energy along the path, from the separate reactants, their complex, or any intermediate that is reached before that rise's top. B3LYP-D4, with estimated thermal terms, judges which minima off the path are so reached. But where such a minimum seemed deep enough to raise the barrier, and its way in lay within about 30 kJ/mol of that top, ωB97M-V at 25 °C settles it for all methods. Every method's barrier is along the path that is lowest by ωB97M-V, which needn't be its own lowest. Rates are Eyring's, with no tunnelling or recrossing. The continuum is that of pure water at 25 °C at every temperature, which is a rough stand-in for a hot or concentrated bath, and its own entropy is counted in the energy. Bringing molecules together costs a gas's entropy here, so a barrier from the separate reactants probably grows too fast with temperature, by roughly 15 kJ/mol in 100 K, and these rates give no reliable activation energy."}, "known_errors": "These calculations missed their check against measurements, in every method. On 31 measured rates of molecules in water, ωB97M-V's barriers are 13 kJ/mol (17%) off on average, which is over a hundredfold in rate. It orders 49 of 53 clearly different pairs of molecules' rates rightly, but its differences are about as far off as the measured ones are large. Against 19 etch rates of Si, Ge and their compounds, each taken as one site's barrier, it's 27 kJ/mol (30%) off, and orders only 16 of 21 clear pairs rightly, so it doesn't predict selectivities. Its 22 activation energies are 30 kJ/mol (51%) too low on average. No molecule tested an oxidation, fluoride's attack on Si, or any bond of Si or Ge but Si–O, and nothing tested HfO₂, ZrO₂, a low-k film or any III–V compound but AlN. In our own tests, three new searches in place of the one, with an earlier and less thorough way of following them up, moved 102 barriers by 4 kJ/mol (6%) on average, 13 of them by over 10, and by at most 26. Converging and vibrating the structures again in a triple-zeta basis on every atom moved 21 smaller cases' barriers by 1.2 kJ/mol (1.4%) on average, and by at most 4. The forces leave out the grid's response. Adding it, on a finer grid, moved 34 structures' free energies by 0.3 kJ/mol on average (0.4% of a typical barrier), and by at most 3.", "separate_reactants": {"about": "The zero of every level is the cluster alone at 1 mol/L, and the etchant together with its waters at 1 mol/L, each in the continuum. That leaves out the coming together of F⁻ and NH₄⁺ from a dilute bath, whose free energy is −6 kJ/mol by ωB97M-V at 1 mol/L, from three waters round each. The etchant's waters are arranged as in a further search, for forms with fewer hydrogen bonds, whose softer vibrations lower the free energy. ", "cluster": {"centre": "Si2", "centre's_charge": 2.04, "centre's_neighbours": [{"atoms": "Si2–C5", "group": "CH₂(Si), which leaves", "length_ang": 1.812, "bond_order": 0.83, "charge": -1.17}, {"atoms": "Si2–F1", "group": "F", "length_ang": 1.598, "bond_order": 0.65, "charge": -0.57, "hydrogen_bonds_accepted": 0, "angle_from_the_leaving_atom": 113}, {"atoms": "Si2–F3", "group": "F", "length_ang": 1.598, "bond_order": 0.65, "charge": -0.57, "hydrogen_bonds_accepted": 0, "angle_from_the_leaving_atom": 113}, {"atoms": "Si2–F4", "group": "F", "length_ang": 1.598, "bond_order": 0.66, "charge": -0.57, "hydrogen_bonds_accepted": 0, "angle_from_the_leaving_atom": 114}], "highest_filled_eV": -11.621, "lowest_empty_eV": 0.844}, "etchant_with_its_waters": {"molecules": "F⁻ + NH₄⁺ + 3 H₂O", "highest_filled_eV": -11.274, "imaginary_modes_counted_as_real_per_cm": ["50i", "33i", "23i", "15i"]}}, "mechanism": "associative: the centre takes a new group, and the bond breaks afterwards", "lowest_path_found": [{"point": "the reactants' complex", "molecules": "Si₂CH₅F₃ + F⁻ + NH₄⁺ + 3 H₂O", "free_energy_at_25_C_kJ_per_mol": {"ωB97M-V": 60.7, "PBE0-D3(BJ)": 60.6, "r²SCAN-D4": 59.1, "LC-ωPBE-D3(BJ)": 65.1, "ωB97M-V in C-PCM": 56.4}, "energy_without_thermal_terms_by_ωB97M-V_kJ_per_mol": -8.6, "centre": "Si2", "centre's_charge": 2.0, "centre's_neighbours": [{"atoms": "Si2–C5", "group": "CH₂(Si), which leaves", "length_ang": 1.819, "bond_order": 0.83, "charge": -1.15}, {"atoms": "Si2–F1", "group": "F", "length_ang": 1.608, "bond_order": 0.64, "charge": -0.58, "hydrogen_bonds_accepted": 0, "angle_from_the_leaving_atom": 110}, {"atoms": "Si2–F3", "group": "F", "length_ang": 1.595, "bond_order": 0.66, "charge": -0.56, "hydrogen_bonds_accepted": 0, "angle_from_the_leaving_atom": 117}, {"atoms": "Si2–F4", "group": "F", "length_ang": 1.602, "bond_order": 0.64, "charge": -0.56, "hydrogen_bonds_accepted": 0, "angle_from_the_leaving_atom": 116}]}, {"point": "saddle 1", "what": "Between the two ends of its descents, Si2–F7 forms and Si2–O10 forms.", "unstable_mode_per_cm": "84i", "that_mode_mostly_changes": ["Si2–F7"], "free_energy_at_25_C_kJ_per_mol": {"ωB97M-V": 87.5, "PBE0-D3(BJ)": 96.0, "r²SCAN-D4": 84.3, "LC-ωPBE-D3(BJ)": 95.2, "ωB97M-V in C-PCM": 87.2}, "energy_without_thermal_terms_by_ωB97M-V_kJ_per_mol": 8.7, "centre": "Si2", "centre's_charge": 1.93, "centre's_neighbours": [{"atoms": "Si2–C5", "group": "CH₂(Si), which leaves", "length_ang": 1.855, "bond_order": 0.77, "charge": -1.14}, {"atoms": "Si2–F1", "group": "F", "length_ang": 1.662, "bond_order": 0.57, "charge": -0.6, "hydrogen_bonds_accepted": 0, "angle_from_the_leaving_atom": 105}, {"atoms": "Si2–F3", "group": "F", "length_ang": 1.637, "bond_order": 0.59, "charge": -0.6, "hydrogen_bonds_accepted": 0, "angle_from_the_leaving_atom": 107}, {"atoms": "Si2–F4", "group": "F", "length_ang": 1.639, "bond_order": 0.59, "charge": -0.6, "hydrogen_bonds_accepted": 0, "angle_from_the_leaving_atom": 107}, {"atoms": "Si2–F7", "group": "F", "length_ang": 2.773, "bond_order": 0.09, "charge": -0.71, "hydrogen_bonds_accepted": 2, "angle_from_the_leaving_atom": 175}, {"atoms": "Si2–O10", "group": "OH₂", "length_ang": 1.995, "bond_order": 0.34, "charge": -0.67, "hydrogen_bonds_accepted": 0, "angle_from_the_leaving_atom": 96}]}, {"point": "intermediate 1", "what": "an adduct", "molecules": "Si₂CH₇OF₄⁻ + NH₄⁺ + 2 H₂O", "free_energy_at_25_C_kJ_per_mol": {"ωB97M-V": 20.5, "PBE0-D3(BJ)": 34.4, "r²SCAN-D4": 21.8, "LC-ωPBE-D3(BJ)": 32.1, "ωB97M-V in C-PCM": 16.1}, "energy_without_thermal_terms_by_ωB97M-V_kJ_per_mol": -66.6, "centre": "Si2", "centre's_charge": 1.89, "centre's_neighbours": [{"atoms": "Si2–C5", "group": "CH₂(Si), which leaves", "length_ang": 1.899, "bond_order": 0.7, "charge": -1.11}, {"atoms": "Si2–F1", "group": "F", "length_ang": 1.732, "bond_order": 0.47, "charge": -0.61, "hydrogen_bonds_accepted": 1, "angle_from_the_leaving_atom": 98}, {"atoms": "Si2–F3", "group": "F", "length_ang": 1.693, "bond_order": 0.52, "charge": -0.65, "hydrogen_bonds_accepted": 0, "angle_from_the_leaving_atom": 98}, {"atoms": "Si2–F4", "group": "F", "length_ang": 1.7, "bond_order": 0.52, "charge": -0.65, "hydrogen_bonds_accepted": 0, "angle_from_the_leaving_atom": 97}, {"atoms": "Si2–F7", "group": "F", "length_ang": 1.728, "bond_order": 0.47, "charge": -0.62, "hydrogen_bonds_accepted": 1, "angle_from_the_leaving_atom": 95}, {"atoms": "Si2–O10", "group": "OH₂", "length_ang": 2.065, "bond_order": 0.32, "charge": -0.69, "hydrogen_bonds_accepted": 0, "angle_from_the_leaving_atom": 179}]}, {"point": "saddle 2", "what": "Between the two ends of its descents, Si2–C5 breaks and H23 moves from O10 to C5.", "unstable_mode_per_cm": "1483i", "that_mode_mostly_changes": ["C5–H23", "O10–H23"], "free_energy_at_25_C_kJ_per_mol": {"ωB97M-V": 124.2, "PBE0-D3(BJ)": 124.6, "r²SCAN-D4": 109.5, "LC-ωPBE-D3(BJ)": 130.6, "ωB97M-V in C-PCM": 120.8}, "energy_without_thermal_terms_by_ωB97M-V_kJ_per_mol": 46.1, "centre": "Si2", "centre's_charge": 1.97, "centre's_neighbours": [{"atoms": "Si2–C5", "group": "CH₂(Si), which leaves", "length_ang": 2.166, "bond_order": 0.36, "charge": -1.1}, {"atoms": "Si2–F1", "group": "F", "length_ang": 1.69, "bond_order": 0.52, "charge": -0.6, "hydrogen_bonds_accepted": 1, "angle_from_the_leaving_atom": 173}, {"atoms": "Si2–F3", "group": "F", "length_ang": 1.712, "bond_order": 0.49, "charge": -0.62, "hydrogen_bonds_accepted": 1, "angle_from_the_leaving_atom": 89}, {"atoms": "Si2–F4", "group": "F", "length_ang": 1.668, "bond_order": 0.55, "charge": -0.63, "hydrogen_bonds_accepted": 0, "angle_from_the_leaving_atom": 91}, {"atoms": "Si2–F7", "group": "F", "length_ang": 1.679, "bond_order": 0.53, "charge": -0.64, "hydrogen_bonds_accepted": 0, "angle_from_the_leaving_atom": 90}, {"atoms": "Si2–O10", "group": "OH₂", "length_ang": 1.84, "bond_order": 0.44, "charge": -0.82, "hydrogen_bonds_accepted": 0, "angle_from_the_leaving_atom": 79}], "other_changing_bonds": [{"atoms": "C5–H23", "length_ang": 1.437, "bond_order": 0.36}, {"atoms": "O10–H23", "length_ang": 1.205, "bond_order": 0.41}]}, {"point": "the products' complex", "molecules": "SiHOF₄⁻ + SiCH₆ + NH₄⁺ + 2 H₂O", "free_energy_at_25_C_kJ_per_mol": {"ωB97M-V": -90.2, "PBE0-D3(BJ)": -81.0, "r²SCAN-D4": -92.5, "LC-ωPBE-D3(BJ)": -81.9, "ωB97M-V in C-PCM": -98.3}, "energy_without_thermal_terms_by_ωB97M-V_kJ_per_mol": -164.1, "centre": "Si2", "centre's_charge": 2.05, "centre's_neighbours": [{"atoms": "Si2–C5", "group": "CH₃(Si), which leaves", "length_ang": 4.131, "bond_order": 0, "charge": -0.88}, {"atoms": "Si2–F1", "group": "F", "length_ang": 1.633, "bond_order": 0.6, "charge": -0.6, "hydrogen_bonds_accepted": 0}, {"atoms": "Si2–F3", "group": "F", "length_ang": 1.633, "bond_order": 0.6, "charge": -0.6, "hydrogen_bonds_accepted": 0}, {"atoms": "Si2–F4", "group": "F", "length_ang": 1.688, "bond_order": 0.53, "charge": -0.65, "hydrogen_bonds_accepted": 0}, {"atoms": "Si2–F7", "group": "F", "length_ang": 1.705, "bond_order": 0.49, "charge": -0.62, "hydrogen_bonds_accepted": 1}, {"atoms": "Si2–O9", "group": "OH", "length_ang": 1.664, "bond_order": 0.69, "charge": -0.88, "hydrogen_bonds_accepted": 1}], "imaginary_modes_counted_as_real_per_cm": ["7i"]}], "barrier": {"at_25_C_kJ_per_mol": {"ωB97M-V": 124.2, "PBE0-D3(BJ)": 124.6, "r²SCAN-D4": 109.5, "LC-ωPBE-D3(BJ)": 130.6, "ωB97M-V in C-PCM": 122.1}, "range_over_the_methods_kJ_per_mol": 21.1, "that_range_as_percent_of_ωB97M-V's_barrier": 17, "by_ωB97M-V_it_runs": "from the separate reactants to saddle 2", "its_parts_by_ωB97M-V_kJ_per_mol": {"energy_in_a_vacuum": 37.3, "the_continuum": 8.8, "zero_point_energy": 8.3, "thermal_enthalpy": -8.6, "minus_T_times_entropy": 78.4}, "the_same_rise_by_the_structures'_B3LYP-D4_kJ_per_mol": 150.4}, "rates": [{"celsius": 25, "barrier_by_ωB97M-V_kJ_per_mol": 124.2, "log10_of_the_rate_per_second_with_1_mol_per_L_of_etchant_with_its_parts_together": {"ωB97M-V": -9.0, "PBE0-D3(BJ)": -9.0, "r²SCAN-D4": -6.4, "LC-ωPBE-D3(BJ)": -10.1, "ωB97M-V in C-PCM": -8.6}}, {"celsius": 80, "barrier_by_ωB97M-V_kJ_per_mol": 137.3, "log10_of_the_rate_per_second_with_1_mol_per_L_of_etchant_with_its_parts_together": {"ωB97M-V": -7.4, "PBE0-D3(BJ)": -7.5, "r²SCAN-D4": -5.3, "LC-ωPBE-D3(BJ)": -8.4, "ωB97M-V in C-PCM": -6.9}}], "other_minima": [{"point": "intermediate 3", "what": "an adduct", "molecules": "Si₂CH₅F₄⁻ + NH₄⁺ + 3 H₂O", "free_energy_at_25_C_kJ_per_mol": {"ωB97M-V": 2.8, "PBE0-D3(BJ)": 7.6, "r²SCAN-D4": 2.6, "LC-ωPBE-D3(BJ)": 11.2, "ωB97M-V in C-PCM": -1.3}, "energy_without_thermal_terms_by_ωB97M-V_kJ_per_mol": -76.0, "centre": "Si2", "centre's_charge": 1.94, "centre's_neighbours": [{"atoms": "Si2–C5", "group": "CH₂(Si), which leaves", "length_ang": 1.858, "bond_order": 0.77, "charge": -1.13}, {"atoms": "Si2–F1", "group": "F", "length_ang": 1.646, "bond_order": 0.59, "charge": -0.6, "hydrogen_bonds_accepted": 0, "angle_from_the_leaving_atom": 122}, {"atoms": "Si2–F3", "group": "F", "length_ang": 1.647, "bond_order": 0.6, "charge": -0.58, "hydrogen_bonds_accepted": 1, "angle_from_the_leaving_atom": 123}, {"atoms": "Si2–F4", "group": "F", "length_ang": 1.73, "bond_order": 0.48, "charge": -0.62, "hydrogen_bonds_accepted": 1, "angle_from_the_leaving_atom": 93}, {"atoms": "Si2–F7", "group": "F", "length_ang": 1.728, "bond_order": 0.48, "charge": -0.62, "hydrogen_bonds_accepted": 1, "angle_from_the_leaving_atom": 93}]}], "net_reaction": {"about": "That bond's reaction with the neutral reagent, between separate molecules in the continuum with no explicit water, each at 1 mol/L but for water, which is pure. Against eight measured equilibria, ωB97M-V's net reactions are 28 kJ/mol (109%) too favourable for the four in which HF replaces a borate's OH, and 6 (47%) off on average for the rest. Against the NBS tables (Wagman et al., J. Phys. Chem. Ref. Data 11, Suppl. 2, 1982), ωB97M-V in SMD hydrates a lone HF 14 kJ/mol (43%) too weakly, and a water 4 kJ/mol (16%) too strongly, which by itself makes the side with HF too high.", "smiles": "F + F[Si](F)(F)C[SiH3] >> C[SiH3] + F[Si](F)(F)F", "free_energy_at_25_C_kJ_per_mol": {"ωB97M-V": -93.4, "PBE0-D3(BJ)": -87.0, "r²SCAN-D4": -101.4, "LC-ωPBE-D3(BJ)": -84.6, "CCSD(T)": -98.6, "ωB97M-V in C-PCM": -98.2}, "energy_without_thermal_terms_by_ωB97M-V_kJ_per_mol": -89.0}, "other_saddles_or_held_points": {"about": "These are the structures' own B3LYP-D4 energies, with no thermal terms, above the reactants' complex. None is on the paths above.", "list": [{"between": ["the reactants' complex", "intermediate 3"], "is_a_saddle": false, "energy_kJ_per_mol": -16.7, "changing_bonds_ang": ["Si–F 3.28"]}, {"between": ["the products' complex", "intermediate 3"], "is_a_saddle": true, "energy_kJ_per_mol": 92.4, "changing_bonds_ang": ["Si–C 2.13", "Si–O 1.91", "C–H 1.45", "O–H 1.19"]}]}, "starts_in_the_search": 8108, "series": ["Si–CH₂SiH₃, with OH or F on the centre, in which what changes is the number of F groups on the centre", "SiF₃ bound to a bridging C, in which what changes is the group that leaves", "SiF–CH₂SiH₃, with F or CH₂SiH₃ on the centre, in which what changes is the number of CH₂SiH₃ groups on the centre", "SiF₃ bound to SiH₃ through a bridge, in which what changes is the bridge", "SiF₃–CH₂SiH₃ with each etchant"], "structures_ang": {"the separate cluster": ["F 0.192 -0.428 2.384", "Si 0.651 -1.024 0.973", "F -0.305 -2.278 0.713", "F 2.100 -1.648 1.229", "C 0.609 0.200 -0.362", "Si -1.062 0.958 -0.806", "H 1.299 1.018 -0.084", "H 1.024 -0.279 -1.268", "H -1.998 -0.102 -1.254", "H -1.639 1.645 0.375", "H -0.871 1.939 -1.900"], "the reactants' complex": ["F 2.408 1.149 -0.876", "Si 1.360 0.536 0.178", "F 0.096 1.496 0.028", "F 0.990 -0.873 -0.487", "C 2.127 0.454 1.826", "Si 2.855 -1.206 2.345", "F -2.935 2.033 -1.407", "N -2.596 -0.400 -0.598", "O -1.064 1.729 -3.118", "O -0.823 -0.612 1.687", "O -0.875 -0.997 -2.885", "H 2.937 1.204 1.846", "H 1.384 0.749 2.584", "H 3.534 -1.052 3.654", "H 1.784 -2.224 2.468", "H 3.843 -1.670 1.338", "H -2.785 0.627 -0.860", "H -3.477 -0.908 -0.482", "H -2.052 -0.818 -1.377", "H -2.040 -0.470 0.274", "H -1.789 1.905 -2.438", "H -0.273 2.164 -2.768", "H -0.648 -1.509 2.012", "H -1.044 -0.103 2.482", "H -0.866 -0.014 -3.015", "H -0.051 -1.190 -2.413"], "saddle 1": ["F 1.541 0.899 -0.396", "Si 0.576 0.533 0.906", "F 0.479 2.101 1.363", "F -0.205 -0.648 0.080", "C 1.709 -0.317 2.103", "Si 3.474 -0.582 1.536", "F -1.318 1.742 -0.719", "N -2.918 -0.254 -0.928", "O -0.079 1.087 -2.867", "O -1.062 0.408 2.039", "O -1.496 -1.234 -3.233", "H 1.736 0.261 3.043", "H 1.283 -1.303 2.357", "H 4.253 -1.295 2.584", "H 3.526 -1.405 0.300", "H 4.158 0.709 1.268", "H -2.292 0.613 -0.777", "H -3.885 0.019 -1.127", "H -2.526 -0.776 -1.739", "H -2.902 -0.850 -0.097", "H -0.558 1.389 -2.036", "H 0.816 0.895 -2.548", "H -1.407 -0.479 2.240", "H -1.077 0.921 2.866", "H -0.906 -0.440 -3.159", "H -0.920 -1.993 -3.058"], "intermediate 1": ["F 1.285 0.397 -0.889", "Si 0.824 -1.143 -0.244", "F 1.787 -1.896 -1.415", "F 0.038 -2.615 0.080", "C 2.064 -1.205 1.192", "Si 3.066 0.332 1.497", "F -0.404 -0.309 0.641", "N -0.565 2.396 -0.506", "O -3.060 -0.531 1.038", "O -0.536 -1.047 -1.796", "O -2.614 0.636 -1.376", "H 1.519 -1.432 2.125", "H 2.769 -2.040 1.037", "H 3.981 0.653 0.367", "H 2.211 1.527 1.740", "H 3.935 0.193 2.705", "H -0.684 2.631 0.485", "H -0.400 3.255 -1.040", "H -1.420 1.911 -0.854", "H 0.235 1.740 -0.611", "H -2.081 -0.604 1.018", "H -3.383 -1.445 1.029", "H -0.915 -1.924 -1.962", "H -1.315 -0.439 -1.671", "H -3.327 0.725 -2.026", "H -3.010 0.231 -0.564"], "saddle 2": ["F 1.373 -2.342 0.183", "Si 1.284 -0.931 -0.743", "F 1.179 -0.008 0.695", "F 2.932 -0.679 -0.802", "C 0.912 0.880 -1.873", "Si -0.452 2.000 -2.515", "F 1.311 -1.805 -2.176", "N 0.010 -2.092 2.635", "O -1.890 -0.361 1.487", "O -0.553 -0.954 -0.844", "O -0.480 1.963 1.624", "H 1.507 1.557 -1.240", "H 1.491 0.629 -2.775", "H 0.120 3.170 -3.233", "H -1.284 2.514 -1.394", "H -1.348 1.277 -3.456", "H -0.353 -2.957 3.048", "H 0.576 -1.596 3.332", "H -0.780 -1.480 2.326", "H 0.596 -2.310 1.808", "H -2.857 -0.348 1.551", "H -1.579 0.570 1.615", "H -0.151 0.044 -1.388", "H -1.057 -0.741 -0.018", "H 0.223 1.411 1.225", "H -0.729 2.591 0.928"], "the products' complex": ["F 0.781 0.406 -2.553", "Si -0.422 -0.695 -2.469", "F -0.412 -1.858 -3.615", "F -1.392 0.278 -3.450", "C 0.550 1.924 0.574", "Si -1.196 2.528 0.297", "F 0.572 -1.676 -1.491", "N -1.139 -1.406 1.441", "O -1.547 -0.692 -1.243", "O 2.829 -1.107 -0.066", "O 1.497 -1.038 2.324", "H 0.806 1.961 1.645", "H 1.269 2.550 0.023", "H -1.550 2.528 -1.146", "H -1.362 3.918 0.803", "H -2.179 1.669 1.011", "H -0.148 -1.248 1.757", "H -1.258 -1.148 0.435", "H -1.771 -0.833 2.011", "H -1.384 -2.394 1.571", "H -2.360 -0.199 -1.429", "H 0.662 0.886 0.231", "H 3.448 -1.846 -0.166", "H 2.077 -1.321 -0.656", "H 2.043 -1.053 1.498", "H 1.586 -0.134 2.663"], "held point 1": ["F -0.160 -3.381 -1.549", "Si -0.169 -2.341 -0.331", "F 0.977 -1.287 -0.696", "F 0.379 -3.182 0.909", "C -1.803 -1.597 -0.089", "Si -2.591 -0.713 -1.559", "F 2.954 -0.143 1.942", "N -0.314 1.887 0.746", "O 3.272 1.856 0.326", "O 0.475 -0.268 2.246", "O 1.180 1.472 -1.643", "H -2.486 -2.407 0.225", "H -1.729 -0.887 0.753", "H -1.736 0.419 -1.993", "H -2.758 -1.654 -2.693", "H -3.918 -0.194 -1.151", "H 0.145 1.784 -0.184", "H 0.003 2.759 1.183", "H -1.331 1.925 0.630", "H -0.049 1.064 1.360", "H 2.608 1.737 -0.378", "H 3.145 1.075 0.939", "H 1.492 -0.240 2.160", "H 0.289 -0.181 3.192", "H 1.092 0.535 -1.878", "H 1.036 1.961 -2.468"], "intermediate 2": ["F 0.155 -0.495 0.480", "Si -0.711 0.987 0.946", "F -1.191 0.161 2.290", "F -1.678 2.313 1.435", "C 0.884 1.951 1.002", "Si 1.766 1.899 2.651", "F -0.593 -1.659 -3.506", "N 1.486 -0.690 -1.949", "O -1.014 -2.954 0.271", "O -1.620 0.787 -0.456", "O -2.142 -1.517 -1.723", "H 1.590 1.569 0.246", "H 0.684 3.011 0.775", "H 2.134 0.507 3.022", "H 0.910 2.449 3.735", "H 3.018 2.702 2.611", "H 1.038 -0.600 -1.014", "H 1.817 0.230 -2.261", "H 0.785 -1.061 -2.627", "H 2.285 -1.331 -1.889", "H -1.586 -3.180 1.021", "H -0.556 -2.129 0.536", "H -1.986 -0.633 -1.289", "H -2.313 1.455 -0.568", "H -1.318 -1.604 -2.707", "H -1.842 -2.168 -1.034"], "saddle 3": ["F -0.313 -1.925 0.307", "Si -0.431 -1.442 -1.320", "F 1.204 -1.436 -1.414", "F -0.528 -0.763 -2.856", "C -1.677 0.002 -0.670", "Si -2.157 1.056 0.854", "F 0.553 1.179 -0.277", "N 2.351 0.506 1.632", "O 1.876 -2.253 1.918", "O -1.168 -2.865 -1.731", "O 0.410 3.440 -1.751", "H -2.125 0.476 -1.552", "H -2.298 -0.864 -0.374", "H -1.888 2.483 0.579", "H -1.396 0.596 2.037", "H -3.608 0.868 1.090", "H 2.163 1.007 2.507", "H 2.259 -0.527 1.788", "H 3.304 0.726 1.322", "H 1.664 0.803 0.899", "H 1.115 -2.270 1.303", "H 0.461 2.619 -1.212", "H 2.546 -2.821 1.506", "H -1.420 -2.941 -2.663", "H -0.414 3.863 -1.468", "H -0.485 0.484 -0.456"], "intermediate 3": ["F 0.578 -0.477 -0.517", "Si -0.659 -0.696 0.546", "F -1.293 0.683 1.184", "F -1.755 -0.532 -0.783", "C -1.295 -2.385 0.988", "Si -0.421 -3.792 0.112", "F 0.512 -0.702 1.818", "N 1.012 2.244 -1.711", "O 0.546 2.961 0.961", "O 2.366 1.270 2.157", "O -1.542 1.463 -2.611", "H -1.183 -2.561 2.070", "H -2.364 -2.464 0.733", "H 1.031 -3.802 0.434", "H -0.991 -5.102 0.523", "H -0.562 -3.673 -1.363", "H 1.631 1.427 -1.725", "H 0.872 2.554 -0.716", "H 1.436 3.000 -2.258", "H 0.086 1.978 -2.123", "H 1.244 2.449 1.439", "H -0.266 2.456 1.135", "H 1.756 0.503 2.105", "H 2.515 1.409 3.105", "H -1.682 0.706 -2.002", "H -1.570 1.080 -3.501"]}, "run_times": ["search by a learned potential (OrbMol-v2) plus a model of solvation (26 atoms): 645 s on 32 vCPUs (AMD EPYC).", "convergence of saddles, with the descents to their ends, by B3LYP-D4 in C-PCM water, in PySCF, 6 runs (26 atoms): 489 to 907 s each on 8 vCPUs (AMD EPYC, Intel Xeon).", "relaxation of the lowest candidates by B3LYP-D4 in C-PCM water, in PySCF, 6 runs (26 atoms): 107 to 2,200 s each on 8 vCPUs (AMD EPYC, Intel Xeon).", "vibrations by B3LYP-D4 in C-PCM water, in PySCF, 9 runs (26 atoms): 587 to 901 s each on 16 vCPUs (AMD EPYC, Intel Xeon).", "def2-TZVPD single points in PySCF, in four functionals in SMD water, and in ωB97M-V also in C-PCM and a vacuum, 15 runs (2 to 26 atoms): 11 to 1,087 s each on 4 vCPUs (AMD EPYC, Intel Xeon).", "search by a learned potential (OrbMol-v2) plus a model of solvation, 2 runs (11 to 15 atoms): 21 to 397 s each on 16 vCPUs (AMD EPYC).", "relaxation of the lowest candidates by B3LYP-D4 in C-PCM water, in PySCF, 5 runs (2 to 15 atoms): 12 to 152 s each on 4 vCPUs (AMD EPYC, Intel Xeon).", "vibrations by B3LYP-D4 in C-PCM water, in PySCF, 5 runs (2 to 15 atoms): 7 to 250 s each on 4 vCPUs (AMD EPYC, Intel Xeon).", "search by a learned potential (OrbMol-v2) plus a model of solvation, 3 runs (2 to 8 atoms): 11 to 22 s each on 4 vCPUs (AMD EPYC, Intel Xeon)."]}